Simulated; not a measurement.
{"fragment": "cyclo[C(CH3)CH2CH2CH2CH]", "formula": "C6H10", "face": "PtSi(011)", "about": "Part of a network of reactions for the thermal atomic layer deposition of PtSi on itself. The slab was cut from the crystal at rev-vdW-DF2's lattice (a = 5.657, b = 3.626, c = 5.967 Å), and is 8.2 Å thick, with its lowest 50% of atoms held and Si outermost. In rev-vdW-DF2 it had the lowest surface energy of 37 endings of 9 low-index faces that aren't polar, each in its smallest cell, at chemical potentials midway between those of the film's equilibria with its two neighbouring solids. In rev-vdW-DF2's tests of this slab with Cl, CO and an adatom, a finer k-mesh than the energies' moved an energy of adsorption by up to 0.02 eV (1.4%), and more held layers by 0.11 eV (9.7%), where the percentages are of those energies' mean size.", "method": "Plane-wave PAW DFT. rev-vdW-DF2 made the structures and vibrations, from starts that learned potentials proposed, and r²SCAN+rVV10, optB88-vdW and RPBE are single points on those structures. optB88-vdW is close kin to rev-vdW-DF2, so their agreement shows little, and RPBE has no dispersion, so it binds large fragments too weakly. A star marks what is adsorbed. Each fragment is alone in its cell on a clean face, where a film that grows is crowded and rough. Energies are electronic, with no zero-point energy unless they say so. The slab is Pt48Si48, with its lowest 48 atoms held, in a cell of 1.58 nm² by 25 Å, with a dipole correction. Its k-mesh is 2×2 shifted for structures and 2×2 shifted for energies, which are extrapolated from a Gaussian smearing of 0.2 eV. Each energy had a search for lower electronic states. rev-vdW-DF2's also tested for a magnet, and the other methods have spin only where it found one. Free molecules and solids were relaxed in rev-vdW-DF2 too, in cells and meshes of their own, and each method has one cutoff for them and the slab. Atoms count as bonded within 1.22 times the sum of their covalent radii plus 0.1 Å, and hollows of different stacking aren't told apart. Wavenumbers are with the slab held still, so by the reduced mass the stretch of a bond to one of its atoms is too low, by up to about half where that atom is much the lighter.", "search": "The learned potential PET-MAD relaxed 112 starts, which were made by docking it at random sites. It then tried 96 changes to the lowest. Another learned potential relaxed 144 more starts. DFT relaxed 4 of the proposed structures.", "known_errors": ["Against 9 binding energies of H, O and small molecules on Ru, Rh and Ir, derived from measurements, the mean absolute error was 0.33 eV (29% of the mean size) in rev-vdW-DF2, 0.49 (43%) in r²SCAN+rVV10, 0.33 (29%) in optB88-vdW and 0.29 (25%) in RPBE. In rev-vdW-DF2, all of them were too strong. RPBE's error is mostly that of NH₃ and two alkanes, which it binds too weakly or not at all. In rev-vdW-DF2, 7 differences between them of over 0.2 eV (0.61 on average) were 25% off, and 100% had the right sign. So rev-vdW-DF2 missed our pass mark (0.2 eV and 25%, with differences under 50% off and 85% right in sign). Trends between faces are barely tested. No measured case had a halogen, a precursor or a large ligand, or was on Mo or a compound.", "A random 75 early fragments were searched again, about three times as hard and from another seed. In rev-vdW-DF2 that found a state over 0.1 eV lower (3% of a mean formation energy) in 6 of them, by at most 0.8 eV. The larger ones among them had had about 50 to 65 starts on PET-MAD, where later ones have 112."], "adsorption_energy_eV": {"reaction": "cyclo[C(CH3)CH2CH2CH2CH](g) → cyclo[C(CH3)CH2CH2CH2CH]*", "rev-vdW-DF2": -1.78, "r²SCAN+rVV10": -2.1, "optB88-vdW": -1.81, "RPBE": -0.64, "range": "1.46 eV, 92% of their mean size (0.32 eV without RPBE)", "signs": "agree"}, "formation_energy_eV": {"reaction": "6 CH4(g) → cyclo[C(CH3)CH2CH2CH2CH]* + 7 H2(g)", "rev-vdW-DF2": 3.46, "r²SCAN+rVV10": 3.84, "optB88-vdW": 3.43, "RPBE": 5.34, "range": "1.91 eV, 48% of their mean size (0.41 eV without RPBE)", "signs": "agree"}, "desorption": {"about": "Whole, by detailed balance with an ideal gas, assuming that every collision sticks with no barrier, on 15 sites a nm². It may react sooner. The adsorbate's atoms vibrate harmonically on a rigid slab, with imaginary modes and those under 50 cm⁻¹ raised to that, which understates the entropy of what is loosely bound.", "°C": [200, 300, 400], "rev-vdW-DF2_zero_point_change_on_adsorbing_eV": 0.04, "free_energy_of_adsorption_at_10_Pa_eV": {"rev-vdW-DF2": [-0.35, -0.06, 0.23], "r²SCAN+rVV10": [-0.67, -0.38, -0.1], "optB88-vdW": [-0.38, -0.09, 0.19]}, "log10_rate_constant_per_s": {"rev-vdW-DF2": [0.2, 3.4, 5.6], "r²SCAN+rVV10": [-3.2, 0.5, 3.1], "optB88-vdW": [-0.1, 3.1, 5.3], "range": [3.4, 2.9, 2.5]}, "unbound_at_this_structure_or_too_weakly_bound_for_a_rate_in": ["RPBE"]}, "in_rev-vdW-DF2": {"bonded": "C to 1 Si (×2)", "bonds_to_the_slab_Å": {"C5–Si(s)": [1.97], "C6–Si(s)": [1.94]}, "own_bonds_Å": {"C1–C5": 1.53, "C5–C6": 1.59, "C6–C8": 1.55, "C8–C11": 1.53, "C5–C14": 1.55, "C11–C14": 1.53}, "bader_charge_e": -1.08, "bader_charges_e": {"C1": 0.02, "C5": -0.56, "C6": -0.62, "C8": 0.04, "C11": 0.04, "C14": 0.03}, "work_function_eV": {"clean": 5.07, "with_it": 4.63}, "largest_move_of_a_slab_atom_Å": 0.25, "wavenumbers_cm-1": "56 64 127 177 192 228 268 289 355 427 524 575 620 757 814 847 887 902 965 991 1011 1036 1048 1058 1118 1154 1169 1208 1222 1272 1285 1295 1358 1425 1429 1434 1438 1447 2901 2909 2913 2917 2934 2949 2968 2975 2990 2991", "poses_and_their_eV_above_it_on_the_structures_mesh": [["C to 1 Si (×2)", 0.0], ["C to 1 Si (×2)", 0.02]], "structure_Å": "C1 0.00 0.00 2.39; H2 -0.85 -0.70 2.45; H3 -0.32 0.87 1.79; H4 0.22 0.35 3.41; C5 1.24 -0.68 1.79; C6 2.49 0.30 1.75; H7 2.22 1.22 2.30; C8 3.65 -0.45 2.46; H9 4.63 -0.28 1.99; H10 3.73 -0.09 3.50; C11 3.24 -1.92 2.45; H12 3.76 -2.52 3.21; H13 3.48 -2.37 1.46; C14 1.73 -1.88 2.64; H15 1.49 -1.67 3.70; H16 1.23 -2.83 2.38; Si(s) 0.80 -1.35 -0.01; Si(s) 2.94 0.95 -0.02"}, "run_times": ["a search for a fragment's poses with the learned potential PET-MAD (112 atoms): 760 s on 16 vCPUs (AMD EPYC).", "relaxations with a learned potential, and not DFT (112 atoms): 24 s on one shared H100.", "rev-vdW-DF2 relaxation of a slab, 5 runs (96 to 112 atoms): 43 to 178 s each on 16 vCPUs (AMD EPYC).", "rev-vdW-DF2 single point on a slab, with a search for lower electronic states, 3 runs (96 to 112 atoms): 25 to 438 s each on 16 vCPUs (AMD EPYC).", "r²SCAN+rVV10 single point on a slab, with a search for lower electronic states, 2 runs (96 to 112 atoms): 137 to 302 s each on 16 vCPUs (AMD EPYC, Intel Xeon).", "optB88-vdW single point on a slab, with a search for lower electronic states, 2 runs (96 to 112 atoms): 42 to 59 s each on 16 vCPUs (AMD EPYC).", "RPBE single point on a slab, with a search for lower electronic states, 2 runs (96 to 112 atoms): 25 to 32 s each on 16 vCPUs (AMD EPYC).", "rev-vdW-DF2 force constants of an adsorbate by finite differences in the DFT code, 3 runs (112 atoms): 1,656 to 3,133 s each on 16 vCPUs (Intel Xeon)."]}